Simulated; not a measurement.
{"formula": "Ba3Rh7In2", "space_group": "R-3m", "property": "plasma frequency and Fermi velocity", "method": {"name": "r²SCAN", "program": "The DFT code and BoltzTraP2 26.3.1", "known_error": "In our tests on 28 metals, its plasma frequencies missed the measured ones by 13% in the median and were mostly too high, most of all in the magnets Fe and FeSn, at 1.7 and 2.6 times the measured."}, "notes": ["BoltzTraP2 interpolated the bands from 663 irreducible k-points. The sums over the Fermi surface are at 300 K, without spin–orbit coupling. The plasma frequency is Drude's, unscreened. All electrons are taken to have one mean free path λ, which isn't calculated. Correlations that make electrons heavier are left out."], "values": {"plasma_frequency_eV": 2.44, "rms_fermi_velocity_1e5_m_per_s": 3.76, "resistivity_times_mean_free_path_1e-16_ohm_m2": 32.5, "lowest_plasma_frequency_eV": 1.95, "highest_plasma_frequency_eV": 2.66, "resistivity_times_mean_free_path_along_best_axis_1e-16_ohm_m2": 28.0, "resistivity_times_mean_free_path_along_worst_axis_1e-16_ohm_m2": 48.0}, "structure": {"cell": {"a": 5.762, "c": 25.458}, "sites": [["Ba", "3a", 0, 0, 0], ["Ba", "6c", 0, 0, 0.1385], ["Rh", "3b", 0, 0, 0.5], ["Rh", "18h", 0.1665, 0.8335, 0.4174], ["In", "6c", 0, 0, 0.334]], "relaxed_in": "r²SCAN", "starting_structure": "a calculated one from the Alexandria database"}, "ground_state": {"method": "r²SCAN", "program": "dft", "energy_above_hull_meV_per_atom": 0, "magnetic_order": "none"}, "notes_on_the_results": {"notes": ["The plasma frequency is 2.66 eV in the ab plane and 1.95 along c, with a root mean square of 2.44. On their own k-mesh, these sums have 0.33 states per eV and atom at the Fermi level.", "The resistivity times λ is 28.0 × 10⁻¹⁶ Ω m² in the ab plane and 48.0 along c, with a harmonic mean of 32.5."]}, "run_times": {"this_property": ["r²SCAN single point with band energies (12 atoms, 196 k-points, bands at 40 k-points): 19 s on 4 vCPUs (AMD EPYC).", "r²SCAN single point with band energies, 6 runs (12 atoms, 196 k-points): from 14 s (bands at 98 k-points) to 30 s (bands at 320 k-points) on 16 vCPUs (AMD EPYC), summing to 2.4 min.", "BoltzTraP2, band interpolation and Boltzmann transport, 4 runs (12 atoms, 8 bands): from 3 s (40 irreducible k-points) to 5 s (663 irreducible k-points) on 4 vCPUs, summing to 15 s.", "Together these used 41 vCPU-minutes."]}}